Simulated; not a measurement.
{"formula": "DyBi", "space_group": "Fm-3m", "property": "optical response and colour of a metal", "method": {"name": "r²SCAN+rVV10", "program": "our DFT code", "known_error": "In our tests on 21 metals, its reflectance near 633 nm missed the measured one by 4 percentage points in the median, but by 19 to 28 in copper, TiN and AuAl₂, and in an earlier test by 38 in VN."}, "notes": ["The spectrum is that of independent particles, without local fields or spin–orbit coupling. The free electrons' damping isn't calculated, but taken as 0.1 eV. The transitions between bands are smeared by 0.1 eV, and their lifetimes, which would smooth peaks and dips, are left out.", "A reflectance is a flat surface's at normal incidence, and the colour is that of its mirror reflection in daylight. They and ε are means over polarisations. The film is free-standing and has that mean ε, and the sunlight is AM1.5G. The sphere is far smaller than the wavelength, and a value for a range is a mean over photon energy. The dip is the lowest clear local minimum from 390 to 750 nm, and its place is only rough.", "The 4f electrons of Dy are held in the core, so every transition from or to them is missing.", "The lowest plasmon is taken as the first energy at which ε₁ rises through zero with an ε₂ under 2, or under 5 if that zero is sharp. The strongest peak of energy loss can lie far higher. Over 8 eV ε₁ often grazes zero, so the plasmon can be many eV wide, and another zero could have counted. Its energy hasn't been tested against measurement.", "The remaining notes are on the crystal's structure and ground state.", "Dy is calculated as trivalent, with its 4f electrons held in the core, so their moment and levels are left out. Its PAW file is pslibrary's, regenerated with an added f projector that was set by agreement with VASP.", "The ground state's values with spin–orbit coupling are our DFT code's without it, plus the changes that VASP finds in r²SCAN, since our DFT code can't add it with our PAW files that hold 4f electrons in the core."], "structure": {"cell": {"a": 6.265}, "sites": [["Dy", "4a", 0, 0, 0], ["Bi", "4b", 0.5, 0.5, 0.5]], "relaxed_in": "r²SCAN+rVV10", "starting_structure": "a calculated one from the Materials Project"}, "values": {"unscreened_plasma_energy_of_free_electrons_eV": 2.39, "lowest_plasmon_eV": 13.04, "interband_onset_eV": null, "reflectance_percent": {"450 nm": 41, "550 nm": 41, "633 nm": 41, "650 nm": 41}, "permittivity_at_633_nm": {"ε1": 9.3, "ε2": 13}, "dip_in_reflectance": {"wavelength_nm": 570, "reflectance_percent": 41}, "interband_ε2": {"0.5 eV": 7.6, "0.75 eV": 2.2, "1 eV": 12, "1.25 eV": 16, "1.5 eV": 14, "2 eV": 13, "3 eV": 13, "5 eV": 9.5}, "colour_CIELAB": {"L*": 70, "a*": 0, "b*": 0, "C*": 0}, "sunlight_absorbed_by_an_opaque_piece_percent": 58, "daylight_through_a_10_nm_film_percent": 32, "absorption_of_a_small_sphere_in_water_um2_per_um3": {"400 to 700 nm": 12, "700 to 1350 nm": 4.4}, "mean_interband_ε2_from_800_to_2500_nm": 10}, "ground_state": {"method": "r²SCAN+rVV10", "program": "our DFT code", "energy_above_hull_meV_per_atom": 0, "magnetic_order_without_4f_moments": "none"}, "notes_on_the_results": {"notes": ["The mean ε₁ first rises through zero at 0.57 eV, but with an ε₂ of 8.3 that is too damped to count as a plasmon. The lowest zero that is sharp, or has little loss, is the plasmon at 13.04 eV.", "Up to 8 eV, the mean ε₂ of the transitions between bands has local peaks of 16 at 1.2 eV and 8.4 at 6.8 eV. It is already over 1 at 0.3 eV, the lowest energy that is looked at, so no onset is given. A clear window, in which it stays under 1 just above the plasmon, is looked for only where the plasmon lies under 5 eV.", "Between 0.5 and 5 eV, a small sphere of it in water absorbs with its most prominent peak at 0.57 eV, where its cross-section for each volume is 6.3 μm² per μm³ and ε is −0.03 + 8.3i. By 5 eV that cross-section has risen further, to 56. The sphere's plasmon needs ε₁ near −3.5 and a small ε₂."]}, "run_times": {"this_property": ["Our DFT code, r²SCAN+rVV10 single point with independent-particle optics (2 atoms, 1,024 k-points, 23 empty bands): 32 s on 4 vCPUs (AMD EPYC)."]}}